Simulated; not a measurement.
{"formula": "Ca3Pd7Ga4", "space_group": "C2/m", "property": "Bader charges", "method": {"name": "r²SCAN, with Bader's analysis of the density", "program": "our DFT code", "known_error": "In our tests on over 100 crystals, our DFT code's and VASP's mean charges of an element differed by 0.01 e in the median, and by about 0.3 e at most, in perchlorates, where our DFT code's match a calculation with all the electrons."}, "notes": ["Sites are numbered by element in the order of the structure's list, and are given only where an element's atoms differ by 0.05 e or more.", "A Bader charge is not an oxidation state: in a salt it's usually smaller, and in an alloy it also counts how the atoms share the space.", "Our own script averages the atoms' charges, and gives any maximum of the density on a bond between two like atoms of a non-metal or metalloid to those atoms.", "Electrons between the atoms, as in an electride, count as an atom's unless the density has a maximum there."], "structure": {"cell": {"a": 15.701, "b": 4.136, "c": 9.505, "beta": 125.66}, "sites": [["Ca", "2a", 0, 0, 0], ["Ca", "4i", 0.3291, 0, 0.3321], ["Pd", "2c", 0, 0, 0.5], ["Pd", "4i", 0.1611, 0, 0.4229], ["Pd", "4i", 0.3076, 0, 0.9617], ["Pd", "4i", 0.4931, 0, 0.7199], ["Ga", "4i", 0.112, 0, 0.8353], ["Ga", "4i", 0.3342, 0, 0.7227]], "relaxed_in": "r²SCAN", "starting_structure": "a calculated one from the Alexandria database"}, "values": {"mean_charges_e": {"Ca": 1.4, "Pd": -0.72, "Ga": 0.2}, "charges_of_unlike_sites_e": {"Pd1": -0.66, "Pd2": -0.67, "Pd3": -0.82, "Pd4": -0.68, "Ga1": 0.23, "Ga2": 0.17}, "mean_basin_volumes_Å3": {"Ca": 13.0, "Pd": 21.2, "Ga": 15.9}}, "ground_state": {"method": "r²SCAN", "program": "our DFT code", "energy_above_hull_meV_per_atom": 37, "magnetic_order": "none"}, "run_times": {"this_property": ["Our DFT code, r²SCAN single point with Bader charges (14 atoms, 400 k-points): 23 s on 16 vCPUs (AMD EPYC)."]}}